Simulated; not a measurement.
{"formula": "Pd3Ga2", "space_group": "R-3m", "property": "plasma frequency and Fermi velocity", "method": {"name": "r²SCAN", "program": "The DFT code and BoltzTraP2 26.3.1", "known_error": "In our tests on 28 metals, its plasma frequencies missed the measured ones by 13% in the median and were mostly too high, most of all in the magnets Fe and FeSn, at 1.7 and 2.6 times the measured."}, "notes": ["BoltzTraP2 interpolated the bands from 770 irreducible k-points. The sums over the Fermi surface are at 300 K, without spin–orbit coupling. The plasma frequency is Drude's, unscreened. All electrons are taken to have one mean free path λ, which isn't calculated. Correlations that make electrons heavier are left out."], "structure": {"cell": {"a": 4.218, "c": 14.278}, "sites": [["Pd", "3a", 0, 0, 0], ["Pd", "6c", 0, 0, 0.2166], ["Ga", "6c", 0, 0, 0.4026]], "relaxed_in": "r²SCAN", "starting_structure": "a calculated one from the Alexandria database"}, "values": {"plasma_frequency_eV": 6.21, "rms_fermi_velocity_1e5_m_per_s": 10.9, "resistivity_times_mean_free_path_1e-16_ohm_m2": 14.1, "lowest_plasma_frequency_eV": 4.57, "highest_plasma_frequency_eV": 6.89, "resistivity_times_mean_free_path_along_best_axis_1e-16_ohm_m2": 11.7, "resistivity_times_mean_free_path_along_worst_axis_1e-16_ohm_m2": 24.2}, "ground_state": {"method": "r²SCAN", "program": "dft", "energy_above_hull_meV_per_atom": 37, "magnetic_order": "none"}, "notes_on_the_results": {"notes": ["The plasma frequency is 6.89 eV in the ab plane and 4.57 along c, with a root mean square of 6.21. On their own k-mesh, these sums have 0.18 states per eV and atom at the Fermi level.", "The resistivity times λ is 11.7 × 10⁻¹⁶ Ω m² in the ab plane and 24.2 along c, with a harmonic mean of 14.1.", "The remaining notes are on the crystal's structure and ground state.", "The crystal's relaxation began in space group C2/m with 5 atoms in the primitive cell, and ended within 0.03 Å of the higher symmetry of space group R-3m."]}, "run_times": {"this_property": ["r²SCAN single point with band energies, 2 runs (5 atoms, 576 k-points): 33 s (bands at 320 k-points) and 35 s (bands at 270 k-points) on 4 vCPUs (Intel Xeon).", "r²SCAN single point with band energies (5 atoms, 576 k-points, bands at 770 k-points): 9 s on 16 vCPUs (Intel Xeon).", "BoltzTraP2, band interpolation and Boltzmann transport, 2 runs (5 atoms, 4 bands): 10 s (770 irreducible k-points) and 12 s (270 irreducible k-points) on 4 vCPUs (AMD EPYC).", "Together these used 8.4 vCPU-minutes."]}}